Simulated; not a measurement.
{"formula": "NaCeMgBr6", "space_group": "P-31c", "property": "relaxed structure and formation energy", "method": {"name": "r²SCAN+U (U = 1 eV on Ce)", "program": "dft", "known_error": "On oxides and halides of Ce and uranium in our tests, it missed measured formation enthalpies by 0.04 eV per atom on average."}, "notes": ["A learned potential took the relaxation's first steps, and DFT finished it. No distortion of lower symmetry was looked for, except any that an order of spins or orbitals brings, so the crystal may be unstable against one.", "The hull is built from a list of measured and predicted phases of these elements, in the same method. Most of those were relaxed by a learned potential and then loosely by DFT, which in a few left the potential's cell as it was.", "The energies of the metals with a U, and of O₂, F₂ and Cl₂, each have a shift that is fitted to measured formation enthalpies.", "Our list of phases has no other structure of this formula, so none was compared.", "The electrons with a U may settle in several states, and this is the lowest that a search found in this cell. The moment on Ce is the spin alone, without the orbital moment, which opposes the spin and is usually larger.", "In our tests on UO₂, CeO₂ and CeF₃, the gap in r²SCAN+U was about 1 to 3 eV too narrow (against the measured gaps in Chen and Kaltsoyannis, J. Phys. Chem. C 126, 11426, 2022; Lukens et al., Chemical Science, 2023; and Itoh et al., Journal of Luminescence, 2009).", "r²SCAN+U can choose the wrong magnetic order, or give one to a crystal that really has none."], "caution": "Some of these results are doubtful; see the notes after them.", "structure": {"cell": {"a": 7.152, "c": 13.04}, "sites": [["Na", "2b", 0, 0, 0], ["Ce", "2c", "1/3", "2/3", 0.25], ["Mg", "2d", "2/3", "1/3", 0.25], ["Br", "12i", 0.025, 0.3632, 0.6294]], "relaxed_in": "r²SCAN+U (U = 1 eV on Ce)", "before_relaxation": {"source": "a calculated one from the Alexandria database", "space_group": "P-31c", "cell": {"a": 7.203, "c": 13.314}, "sites": [["Na", "2b", 0, 0, 0], ["Ce", "2c", "1/3", "2/3", 0.25], ["Mg", "2d", "2/3", "1/3", 0.25], ["Br", "12i", 0.0234, 0.3647, 0.6313]]}}, "values": {"formation_energy_eV_per_atom": -1.942, "energy_above_hull_meV_per_atom": 30, "band_gap_eV": 2.14, "gap_is_direct": true, "least_direct_gap_eV": 2.14, "density_g_per_cm3": 3.83, "volume_Å3_per_atom": 32.1, "magnetic_order": "ferromagnetic", "kind_of_order_is_decided_in_this_method": false, "net_moment_μB_per_formula_unit": 1.0, "dimensions_of_bonding": 3, "is_polar": false, "nearest_neighbours_Å": {"Mg–Br": 2.69, "Ce–Br": 2.92, "Na–Br": 3.03}, "neighbours": {"Na": "6 Br at 3.03 Å [NaBr₆ octahedron]", "Ce": "6 Br at 2.92 Å [CeBr₆ octahedron, angles 81 to 94°]", "Mg": "6 Br at 2.69 Å [MgBr₆ octahedron]", "Br": "1 Mg at 2.69 Å, 1 Ce at 2.92 Å and 1 Na at 3.03 Å"}, "lowest_mixture_of_other_formulas": [{"formula": "CeBr3", "space_group": "P6_3/m", "share_of_atoms": 0.444, "formation_energy_eV_per_atom": -2.246, "structure_is_from": "the Materials Project"}, {"formula": "MgBr2", "space_group": "P-3m1", "share_of_atoms": 0.333, "formation_energy_eV_per_atom": -1.716, "structure_is_from": "the Materials Project"}, {"formula": "NaBr", "space_group": "Fm-3m", "share_of_atoms": 0.222, "formation_energy_eV_per_atom": -1.807, "structure_is_from": "the Materials Project"}], "energy_above_that_mixture_meV_per_atom": 30}, "notes_on_the_results": {"notes": ["Through its 6 Br, Na shares corners with 6 Ce and 6 Mg. Through its 6 Br, Ce shares edges with 3 Mg, and corners with 6 Na. Through its 6 Br, Mg shares edges with 3 Ce, and corners with 6 Na.", "The formation energy is relative to bcc Na, Ce's fitted energy, hcp Mg and solid Br₂.", "The magnetic order is undecided, since the lowest states are too close to rank with confidence. The spins lie 7.2 Å or more apart and hardly couple, so they would be paramagnetic at all but the lowest temperatures.", "Occupations of the f shells' natural orbitals, out of 1 for each spin, with U = 1 eV on Ce: Ce, majority 1.00, 0.04, 0.03 × 2, 0.01 × 3 and minority 0.03, 0.02 × 2, 0.01 × 3, 0.00.", "The band gap is direct, at M. Both edges of the gap belong to the majority spin."]}, "run_times": {"relaxation_and_ground_state": ["The learned potential PET-MAD, first guess at the structure, which DFT may not use (18 atoms): 16 s on 4 vCPUs (AMD EPYC).", "r²SCAN+U single point, 7 runs (18 atoms): from 38 s (12 k-points, spin-polarised, light settings) to 88 s (32 k-points, spin-polarised) on 4 vCPUs (Intel Xeon), summing to 7.3 min.", "r²SCAN+U single point, 6 runs (spin-polarised): from 29 s (36 atoms, 16 k-points, light settings) to 43 s (18 atoms, 75 k-points) on 16 vCPUs, summing to 3.8 min.", "r²SCAN+U search for the lowest filling of the orbitals, 2 runs (18 atoms, 2×2×2 k-mesh, spin-polarised, light settings): 36 to 41 s each on 4 vCPUs (Intel Xeon).", "r²SCAN+U relaxation (18 atoms, 32 k-points, spin-polarised, 5 steps): 61 s on 16 vCPUs (Intel Xeon).", "r²SCAN+U single point with band energies, 2 runs (18 atoms, 75 k-points, spin-polarised): 44 s (bands at 26 k-points) and 54 s (bands at 18 k-points) on 16 vCPUs (Intel Xeon).", "Together these used 2.3 vCPU-hours."]}}